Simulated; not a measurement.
{"formula": "AgMgInSe3", "space_group": "Cm", "property": "lattice thermal conductivity", "of": {"temperature_K": 600}, "method": {"name": "the phonons' Boltzmann equation with three-phonon, four-phonon and isotope scattering, and wave-like tunnelling between branches, on forces from r²SCAN+rVV10", "program": "The DFT code, phono3py 4.13 and FourPhonon 1.3, with our own scripts for the force constants", "known_error": "In our tests near 300 K, some in PBEsol, crystals that were too anharmonic for this method or had imaginary modes came out at 0.3 to 4 times the measured value."}, "notes": ["The crystal is taken as perfectly ordered, and any mixing of its elements on one kind of site, as in a solid solution, would usually lower the conductivity, and greatly if their masses differ widely.", "An element's sites are numbered in the order in which the structure lists them.", "Wavevectors q are in the reciprocal axes of the conventional cell.", "The remaining notes are on the crystal's structure and ground state.", "r²SCAN+rVV10 puts Cu's and Ag's filled d levels too high, so such a compound's gap is typically 0.6 to 1.1 eV too narrow, and can close."], "caution": "Some of these results are doubtful; see the notes after them.", "structure": {"cell": {"a": 14.105, "b": 4.231, "c": 6.042, "beta": 115.62}, "sites": [["Ag", "2a", 0, 0, 0], ["Mg", "2a", 0.3367, 0, 0.3397], ["In", "2a", 0.6652, 0, 0.652], ["Se", "2a", 0.1716, 0, 0.9194], ["Se", "2a", 0.4973, 0, 0.2547], ["Se", "2a", 0.8312, 0, 0.5721]], "relaxed_in": "r²SCAN+rVV10", "starting_structure": "a calculated one, made by putting other elements into a structure from the Materials Project or the Crystallography Open Database and relaxing it with the learned potential PET-OMat"}, "values": {"conductivity_W_per_m_K": null}, "ground_state": {"method": "r²SCAN+rVV10", "program": "dft", "energy_above_hull_meV_per_atom": 26, "magnetic_order": "none"}, "notes_on_the_results": {"notes": ["The conductivity isn't settled, since in displacements as large as thermal motion's at 600 K the cubic forces are 32.9% of the harmonic ones, and we trust force constants of the lattice at rest only up to 30%. The fitted force constants give no imaginary phonon.", "Its phonons' widths are on average 12.4% of their frequencies, where we trust this perturbation theory only up to 8%. Without four-phonon scattering, whose calculated rates are unsure once they are so high, the mean width would be 6.4%. The solution itself came to 0.51 W/(m K), as a mean over directions. That and the figures below may be far off, and count as no values. In our tests, crystals that were too anharmonic mostly came out at 0.4 to 0.9 times their measured conductivities, but CuI at 4 times. The force constants were fitted to the forces in 244 randomly displaced supercells, with Born charges found by perturbation theory with r²SCAN.", "By direction, the solution came to 0.46 W/(m K) along a, 0.65 along b and 0.42 along c.", "The heat capacity is 1.51 MJ/(m³ K). In displacements as large as classical thermal motion's, the cubic forces are 33% of the harmonic ones. The strongest bonds set that figure, which says little of a loosely held atom. Over all the modes, most of which carry little heat, the phonons' widths are on average 12.4% of their frequencies, and would be 6.4% without four-phonon scattering. Four-phonon collisions make 54% of the scattering of those that carry the heat.", "Half of the heat is carried by phonons below 37 cm⁻¹, and nine tenths below 100, in a spectrum that reaches 321 and whose widest gap runs from 236 to 262. Half is carried by free paths of over 3.2 nm, in modes that hold 1.8% of the heat capacity. Half is carried by phonons that are faster than 1.6 km/s, and half by those that live longer than 2.4 ps. These medians follow whichever modes still carry the heat, so more scattering can raise them.", "By frequency, in steps of 20 cm⁻¹ from zero, the shares of the heat are 32, 21, 19, 12, 6, 3, 1, 0 and 1%, with 5% above 180. By branch, counted from the lowest at each wavevector, the first 6 carry 14, 24, 13, 14, 7 and 8%, and the other 12 together 19%.", "These are the 8 modes with the largest shares of the heat on this mesh of 2,210 wavevectors, each with its number of equivalent wavevectors, its frequency, speed and lifetime, and their joint share: branch 3 at q = (1/5, 0, 0), ×2, 20 cm⁻¹, 3.7 km/s, 21 ps, 3.5%; branch 3 at q = (3/65, 0, 1/13), ×2, 21 cm⁻¹, 3.9 km/s, 13 ps, 2.3%; branch 2 at q = (1/5, 0, 0), ×2, 12 cm⁻¹, 2.1 km/s, 41 ps, 2.3%; branch 1 at q = (2/13, 0, −1/13), ×2, 8 cm⁻¹, 1.8 km/s, 54 ps, 1.9%; branch 2 at q = (0, 1/17, 0), ×2, 10 cm⁻¹, 2.1 km/s, 34 ps, 1.8%; branch 2 at q = (2/13, 0, −1/13), ×2, 8 cm⁻¹, 1.8 km/s, 44 ps, 1.6%; branch 3 at q = (2/13, 0, −1/13), ×2, 18 cm⁻¹, 3.9 km/s, 8.4 ps, 1.4%; branch 1 at q = (3/65, 0, 1/13), ×2, 8 cm⁻¹, 1.7 km/s, 36 ps, 1.3%. The modes nearest Γ also stand for the longer waves that the mesh misses, so their shares, and those of the lowest frequencies, depend on the mesh. The four-phonon rates are sampled at random, so the lifetime and share of a mode that is scattered mostly that way can be far off.", "It would be 116% higher without four-phonon scattering, the same with one isotope of each element, and the same by relaxation times, which treat every collision as resisting the flow. The rise without four-phonon scattering is more than those collisions' share suggests, partly since it rests on modes with little other scattering, which are sampled coarsely. Tunnelling between modes gives 30% of it, or 0.15 W/(m K), which is left out of the shares of the heat above. Our own correction for the longest sound waves, which phono3py's mesh samples poorly, gives 8% of the conductivity. In grains of 100 nm, whose walls scatter every phonon, it is 0.46 W/(m K), or 90% as much. Of the heat in those grains, tunnelling aside, half is carried below 43 cm⁻¹ and nine tenths below 108, and the lowest three branches carry 44%. With the bulk crystal's tunnelling, the conductivity within such a grain is 0.40 W/(m K) along a, 0.62 along b and 0.37 along c. Tunnelling isn't calculated again for the mean values without four-phonon scattering, with one isotope of each element and in grains, but is held at 0.15 W/(m K).", "By the fitted force constants, the lowest optical mode at Γ is 28 cm⁻¹, moving the atoms mostly along b, with 45% of its kinetic energy on Ag, 37% on Se (17% on Se2 and 12% on Se3) and 14% on In; and the lowest mode of the waves that double the cell, at the zone-boundary point q = (1, 0, 0), is 19 cm⁻¹, moving the atoms mostly along b, with 57% of its kinetic energy on Ag and 36% on Se (28% on Se2). Under 40 cm⁻¹ the fit can be off by tens of cm⁻¹, and can hide a weak instability.", "At 600 K its phonons are strongly damped. Heat then also shifts their frequencies, which is left out, and can change the value by a third or more.", "A separate calculation of its harmonic spectrum, by frozen waves, found no imaginary mode at its own wavevectors."]}, "run_times": {"this_property": ["Drawing of randomly displaced supercells: 1 s on 4 vCPUs (AMD EPYC).", "r²SCAN+rVV10 single point, 176 runs: from 7 s (24 atoms, 12 k-points) to 35 s (30 atoms, 12 k-points) on 16 vCPUs, summing to 35 min.", "r²SCAN+rVV10 single point, 72 runs (18 atoms): from 13 s (12 k-points) to 27 s (18 k-points) on 4 vCPUs (AMD EPYC), summing to 24 min.", "r²SCAN DFPT permittivity and Born charges with their ground state (6 atoms, 243 k-points, further k-points of its own for the field's response): 55 s on 16 vCPUs (AMD EPYC).", "phono3py and FourPhonon, phonon Boltzmann transport with three-phonon scattering and randomly sampled four-phonon processes, after a fit of force constants to given forces (6 atoms, 2,210 three-phonon q-points): 8.4 min on 16 vCPUs (AMD EPYC).", "Together these used 13 vCPU-hours."]}}